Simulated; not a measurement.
{"formula": "KNpI6", "space_group": "C2/m", "property": "effective masses", "method": {"name": "r²SCAN+rVV10 without spin–orbit coupling or phonons, as the bare bands' conductivity masses, averaged over each edge's carriers at 300 K", "program": "The DFT code and BoltzTraP2 26.3.1", "known_error": "We have no test on magnets or on f bands, whose masses depend strongly on the functional."}, "notes": ["A carrier's mass is the harmonic mean over directions.", "The distance to the next band is the least at one k-point, among the states within 0.1 eV of the edge.", "The moments are held in their order, which a real crystal may have lost at 300 K. Another order, even of nearly the same energy, can halve or double a heavy mass.", "In reality an actinide's 5f bands are much changed by spin–orbit coupling and by correlation, which are left out, so the figures for any edge that is made of them are only a rough guide.", "The remaining notes are on the crystal's structure and ground state.", "A partly filled 5f shell has several states in r²SCAN, and a calculation can end in one that is up to 0.1 eV per atom above the lowest, with another gap and another ranking of the magnetic orders.", "The ground state's moments on neptunium are the spins alone, without the orbital moments that spin–orbit coupling brings. The real moments on neptunium, and their order, may be quite different, or they may vanish.", "r²SCAN puts the filled 5f levels of neptunium too high and the empty ones too low, so the real gap may be much wider than r²SCAN's, as it was by 1.5 to 2 eV in our tests of three dioxides.", "r²SCAN+rVV10 can choose the wrong magnetic order, or give one to a crystal that really has none."], "structure": {"cell": {"a": 8.399, "b": 12.164, "c": 7.423, "beta": 106.23}, "sites": [["K", "2a", 0, 0, 0], ["Np", "2d", 0, 0.5, 0.5], ["I", "4i", 0.2425, 0, 0.6947], ["I", "8j", 0.1827, 0.3269, 0.7499]], "relaxed_in": "r²SCAN+rVV10", "starting_structure": "a calculated one from the Alexandria database"}, "values": {"electron_mass_mₑ": 2.7, "electron_masses_by_direction_mₑ": {"along b": 1.1, "at 3° from [10−1]": 9.9, "at 4° from [101]": 15}, "electron_mass_within_layers_mₑ": 12, "electron_density_of_states_mass_mₑ": 3.9, "effective_density_of_conduction_states_at_300_K_per_cm3": 1.9e+20, "distance_to_the_next_conduction_band_of_its_spin_eV": 0.02, "hole_mass_mₑ": 1.4, "hole_masses_by_direction_mₑ": {"along b": 0.67, "at 3° from c": 1.6, "at 3° from the normal to the bc plane": 32}, "hole_mass_within_layers_mₑ": 3.1, "hole_density_of_states_mass_mₑ": 2.6, "effective_density_of_valence_states_at_300_K_per_cm3": 1.1e+20, "distance_to_the_next_valence_band_of_its_spin_eV": 0.07}, "ground_state": {"method": "r²SCAN+rVV10", "program": "dft", "energy_above_hull_meV_per_atom": 119, "magnetic_order": "antiferromagnetic"}, "notes_on_the_results": {"notes": ["The magnetic cell is twice as large as the crystal's primitive cell. That folds the bands, so the next band can be the same one, brought from another wavevector."]}, "run_times": {"this_property": ["r²SCAN+rVV10 single point with band energies, 5 runs (16 atoms, 144 k-points, spin-polarised): from 1.9 min (bands at 32 k-points) to 13 min (bands at 320 k-points) on 16 vCPUs, summing to 42 min.", "BoltzTraP2, band interpolation and Boltzmann transport (16 atoms, 14 bands, 477 irreducible k-points): 4 s on 4 vCPUs (AMD EPYC).", "Together these used 11 vCPU-hours."]}}